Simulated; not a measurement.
{"step": "MoO* → Mo* + O*", "face": "tetragonal MoSi₂(110)", "about": "Part of a network of reactions for the thermal atomic layer deposition of MoSi2 on itself. The slab was cut from the crystal at rev-vdW-DF2's lattice (a = 3.215, c = 7.867 Å), and is 6.8 Å thick, with its lowest 50% of atoms held and Mo and Si outermost. In rev-vdW-DF2 its surface energy is 8% above that of the lowest face that was tried, (112), at chemical potentials midway between those of the film's equilibria with its two neighbouring solids. In rev-vdW-DF2's tests of this slab with Cl, CO and an adatom, a finer k-mesh than the energies' moved an energy of adsorption by up to 0.005 eV (0.2%), a wider cell (where the site was the same) by 0.007 eV (0.3%), and more held layers by 0.04 eV (2.1%), where the percentages are of those energies' mean size. The film is taken to be this form of the crystal, though it may grow in another, or be amorphous.", "method": "Plane-wave PAW DFT in our DFT code. rev-vdW-DF2 made the structures and vibrations, from starts that learned potentials proposed, and r²SCAN+rVV10, optB88-vdW and RPBE are single points on those structures. optB88-vdW is close kin to rev-vdW-DF2, so their agreement shows little, and RPBE has no dispersion, so it binds large fragments too weakly. A star marks what is adsorbed. Each fragment is alone in its cell on a clean face, where a film that grows is crowded and rough. Energies are electronic, with no zero-point energy unless they say so. The slab is Mo28Si56, with its lowest 42 atoms held, in a cell of 1.25 nm² by 22.5 Å, with a dipole correction. Its k-mesh is 2×2 shifted for structures and 3×3 for energies, which are extrapolated from a Gaussian smearing of 0.2 eV. Each energy had a search for lower electronic states. rev-vdW-DF2's also tested for a magnet, and the other methods have spin only where it found one. Wavenumbers are with the slab held still, so by the reduced mass the stretch of a bond to one of its atoms is too low, by up to about half where that atom is much the lighter. Reactants and products are each at their lowest found, and apart, from runs that aren't among those timed here. Atoms count as bonded within 1.22 times the sum of their covalent radii plus 0.1 Å, and hollows of different stacking aren't told apart.", "search": "The learned potential PET-MAD began 18 scans and 40 guesses with the bonds half made, and refined the lowest, which it also tried at 24 other places. Another learned potential climbed from 32 copies of the lowest tops. DFT tried 3 of the lowest paths, and a lower one may exist. Moves between sites and conformers are taken to be faster than the step. One calculator jumped between all these structures, which is the likely cause of any warning on its trajectory's energy.", "known_errors": ["Against 15 barriers of small molecules on Ru, Rh, Ir and NiAl, derived from measurements (three are those of functionals that match molecular beams, one of them RPBE), the mean absolute error was 0.41 eV (46% of the mean size) in rev-vdW-DF2, 0.50 (55%) in r²SCAN+rVV10, 0.35 (39%) in optB88-vdW and 0.16 (18%) in RPBE. On average rev-vdW-DF2 put the 7 from the gas 0.56 eV (77%) too low, the 5 splittings on the surface 0.29 eV (31%) too low and the 3 recombinations 0.28 eV (22%) too high. In rev-vdW-DF2, 29 differences between them of over 0.2 eV (0.87 on average) were 58% off, and 86% had the right sign. So rev-vdW-DF2 missed our pass mark (0.2 eV and 25%, with differences under 50% off and 85% right in sign). RPBE met it. Trends between faces are barely tested. No measured case had a halogen, a precursor or a large ligand, or was on Mo or a silicide.", "In all 26 whole reactions that were checked against tabulated enthalpies (of metal halides, carbonyls and RuO₄), all four methods put the way from the gaseous precursor to the film too far uphill, by a mean 1.6 to 1.9 eV a molecule (47% to 57% of the mean size). Their spread doesn't show this error, and how it's shared among the steps is unknown.", "A random 162 steps were searched again on PET-MAD alone, about three times as hard and from another seed. In rev-vdW-DF2 its top was over 0.1 eV lower (about 14% of a typical barrier) in 24, and that much higher in 11. Only 10 of the lower ones were converged saddles that lead to the products, and those were at most 0.5 eV lower.", "As a test of the program alone, VASP made r²SCAN+rVV10 single points on the same structures for 1099 steps of smaller fragments without spin. Its barriers differed from our DFT code's by a mean 0.004 eV (0.6% of their mean size), and by at most 0.03."], "outcome": "On the lowest proposed path DFT couldn't converge this step's saddle, so the barrier is only an estimate, which may be too high or too low. The top is no stationary point: DFT relaxed it with its reacting coordinates held where PET-MAD's path was highest, and with springs on any other bond within the adsorbate that was about to part. ", "reaction_energy_eV": {"rev-vdW-DF2": 0.19, "r²SCAN+rVV10": 0.21, "optB88-vdW": 0.16, "RPBE": 0.27, "range": "0.11 eV, 53% of their mean size (0.05 eV without RPBE)", "signs": "agree"}, "in_rev-vdW-DF2": {"apart": {"MoO*": "Mo to 2 Mo and 2 Si; O to 1 Mo", "Mo*": "Mo to 2 Mo and 2 Si", "O*": "O to 1 Mo and 2 Si"}, "at_the_top": {"bonds_to_the_slab_Å": {"Mo1–Si(s)": [2.3, 2.37], "Mo1–Mo(s)": [2.44, 3.18], "O2–Si(s)": [1.71], "O2–Mo(s)": [2.1]}, "bader_charge_e": -1.48, "bader_charges_e": {"Mo1": -0.11, "O2": -1.36}, "work_function_eV": {"clean": 4.45, "with_it": 4.24}, "d_band_centre_of_the_bonded_atoms_when_clean_eV": -0.11, "largest_move_of_a_slab_atom_Å": 0.31, "wavenumbers_cm-1": "116i 104 155 242 358 557", "structure_Å": "Mo1 0.00 0.00 1.64; O2 -2.44 -2.22 1.31; Si(s) -1.05 1.49 0.13; Si(s) -0.10 -1.38 -0.19; Mo(s) 1.57 0.81 -0.04; Mo(s) -2.61 -0.64 -0.05; Si(s) -1.79 -3.32 0.17"}}, "run_times": ["a search for a fragment's poses with the learned potential PET-MAD (86 atoms): 141 s on 16 vCPUs (AMD EPYC).", "a search for a step's saddles with the learned potential PET-MAD (86 atoms): 687 s on 16 vCPUs (AMD EPYC).", "rev-vdW-DF2 search for a saddle and its ends in our DFT code, with the learned potential PET-MAD choosing the steps, 2 runs (86 atoms): 266 to 1,876 s each on 16 vCPUs (AMD EPYC).", "rev-vdW-DF2 relaxation of a slab in our DFT code (84 atoms): 23 s on 16 vCPUs (AMD EPYC).", "rev-vdW-DF2 single point on a slab in our DFT code, with a search for lower electronic states, 3 runs (84 to 86 atoms): 35 to 324 s each on 16 vCPUs (AMD EPYC, Intel Xeon).", "r²SCAN+rVV10 single point on a slab in our DFT code, with a search for lower electronic states, 2 runs (84 to 86 atoms): 251 to 259 s each on 16 vCPUs (AMD EPYC, Intel Xeon).", "optB88-vdW single point on a slab in our DFT code, with a search for lower electronic states, 2 runs (84 to 86 atoms): 43 to 63 s each on 16 vCPUs (Intel Xeon).", "RPBE single point on a slab in our DFT code, with a search for lower electronic states, 2 runs (84 to 86 atoms): 66 to 101 s each on 16 vCPUs (Intel Xeon).", "searches for saddles and their ends with a learned potential, and not DFT (86 atoms): 15 s on one shared H100.", "rev-vdW-DF2 force constants of an adsorbate by finite differences in our DFT code (86 atoms): 108 s on 16 vCPUs (AMD EPYC)."]}